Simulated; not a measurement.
{"formula": "La8Co2S", "space_group": "C2/m", "property": "magnetic ground state among collinear orders", "method": {"name": "r²SCAN", "program": "dft", "known_error": "On metals of V to Ni other than oxides and halides in our tests, it told rightly whether a magnet has a net moment or is an antiferromagnet in 82 of 96, made strong magnets' net moments 14% too large on average, and gave moments to 13 of 22 that have no magnetic order. Its competing phases and elements may have used any of our builds. Put on one zero, their energies agreed within 0.13 meV per atom in nine of ten, but about one magnetic run in fifty ended in another state."}, "notes": ["The moments are spins alone, and a site's is that within a sphere whose radius is about 0.4 of its atom's shortest bond.", "A label such as La2 counts that element's sites, in the structure's order.", "Plain r²SCAN's moments in the antiferromagnetic metals that we tested were about right where the measured ones are large, but 1 to 2 μB too high where those are about 2 μB or less. Plain r²SCAN also gives moments, small or large, to many metals that have no magnetic order."], "caution": "Some of these results are doubtful; see the notes after them.", "structure": {"cell": {"a": 19.214, "b": 3.869, "c": 9.183, "beta": 94.99}, "sites": [["La", "4i", 0.1047, 0, 0.5619], ["La", "4i", 0.1535, 0, 0.9626], ["La", "4i", 0.2796, 0, 0.6705], ["La", "4i", 0.4799, 0, 0.7701], ["Co", "4i", 0.3334, 0, 0.2462], ["S", "2a", 0, 0, 0]], "relaxed_in": "r²SCAN", "starting_structure": "a calculated one from the Alexandria database"}, "values": {"magnetic_order": "antiferromagnetic", "kind_of_order_is_decided_in_this_method": true, "net_moment_μB_per_formula_unit": 0.0, "site_moments_μB": {"La2": [0.1, -0.1], "La3": [0.11, -0.11], "La4": [0.17, -0.17], "Co": [0.54, -0.54]}, "list_of_orders": [{"order": "the ground state's order (spins opposed in all of the Co–La4 pairs at 3.60 Å, none of the Co–Co pairs at 3.87 Å, all of the La4–La4 pairs at 4.23 Å and all at 5.73 Å)", "energy_meV_per_magnetic_atom": -60}, {"order": "spins opposed in none of the Co–La4 pairs at 3.60 Å, none of the Co–Co pairs at 3.87 Å, all of the La4–La4 pairs at 4.23 Å and all at 5.73 Å (0.4 μB on Co)", "energy_meV_per_magnetic_atom": -30}, {"order": "spins opposed in all of the Co–Co pairs at 3.87 Å (no moment on La)", "energy_meV_per_magnetic_atom": -16.4}, {"order": "parallel spins on La4 with La3 opposed (no moment on Co)", "energy_meV_per_magnetic_atom": 0}]}, "ground_state": {"method": "r²SCAN", "program": "dft", "energy_above_hull_meV_per_atom": 107}, "notes_on_the_results": {"notes": ["By their coarse meshes of k-points, the list's energies can be several meV off.", "Spins are parallel out to 6.19 Å, and opposed in all of the Co–Co pairs at 7.58 Å and in none at 7.74 Å. The spins form (100) layers 3.2 to 6.4 Å apart, two up and two down. The pairs that S bridges at over 140° are La–S–La at 5.73 Å (180°), all opposed.", "This is the lowest state found from 19 collinear starts. The list's distances and energies, per Co, are from rougher runs with fewer k-points, on one structure close to the final one. With the two compared states relaxed and with the full k-points, this state lies 37 meV per Co below the state whose large La spins are parallel."]}}